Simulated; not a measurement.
{"formula": "La5PtGe2", "space_group": "Pbam", "property": "optical response and colour of a metal", "method": {"name": "r²SCAN", "program": "dft", "known_error": "In our tests on 21 metals, its reflectance near 633 nm missed the measured one by 4 percentage points in the median, but by 19 to 28 in copper, TiN and AuAl₂, and in an earlier test by 38 in VN."}, "notes": ["The spectrum is that of independent particles, without local fields or spin–orbit coupling. The free electrons' damping isn't calculated, but taken as 0.1 eV. The transitions between bands are smeared by 0.1 eV, and their lifetimes, which would smooth peaks and dips, are left out.", "A reflectance is a flat surface's at normal incidence, and the colour is that of its mirror reflection in daylight. They and ε are means over polarisations. The film is free-standing and has that mean ε, and the sunlight is AM1.5G. The sphere is far smaller than the wavelength, and a value for a range is a mean over photon energy.", "r²SCAN misplaces the f levels of La, so the transitions from or to them are unreliable.", "The lowest plasmon is taken as the first energy at which ε₁ rises through zero with an ε₂ under 2, or under 5 if that zero is sharp. The strongest peak of energy loss can lie far higher. Over 8 eV ε₁ often grazes zero, so the plasmon can be many eV wide, and another zero could have counted. Its energy hasn't been tested against measurement."], "values": {"unscreened_plasma_energy_of_free_electrons_eV": 1.63, "least_unscreened_plasma_energy_over_polarisations_eV": 1.08, "polarisation_of_plasmon_and_onset": "along c", "lowest_plasmon_eV": 12.51, "interband_onset_eV": null, "reflectance_percent": {"450 nm": 45, "550 nm": 50, "633 nm": 53, "650 nm": 54}, "permittivity_at_633_nm": {"ε1": -1.4, "ε2": 17}, "interband_ε2": {"0.5 eV": 52, "0.75 eV": 44, "1 eV": 32, "1.25 eV": 27, "1.5 eV": 26, "2 eV": 16, "3 eV": 11, "5 eV": 9.1}, "plasmonic_quality_−ε1/ε2_at_633_nm": 0.08, "colour_CIELAB": {"L*": 76, "a*": 0, "b*": 5, "C*": 5}, "sunlight_absorbed_by_an_opaque_piece_percent": 46, "daylight_through_a_10_nm_film_percent": 29, "width_of_hyperbolic_range_eV": 0.0, "absorption_of_a_small_sphere_in_water_um2_per_um3": {"400 to 700 nm": 19, "700 to 1350 nm": 5.2}, "mean_interband_ε2_from_800_to_2500_nm": 35}, "structure": {"cell": {"a": 8.123, "b": 12.706, "c": 4.611}, "sites": [["La", "2a", 0, 0, 0], ["La", "4g", 0.1633, 0.2844, 0], ["La", "4h", 0.187, 0.5683, 0.5], ["Pt", "2c", 0, 0.5, 0], ["Ge", "4h", 0.0619, 0.8298, 0.5]], "relaxed_in": "r²SCAN", "starting_structure": "a calculated one from the Alexandria database"}, "ground_state": {"method": "r²SCAN", "program": "dft", "energy_above_hull_meV_per_atom": 12, "magnetic_order": "none"}, "notes_on_the_results": {"notes": ["The free electrons' plasma energy is 1.63 eV (1.3 along a, 1.1 along b and 2.3 along c). The plasmon is given for light polarised along c, where the crystal conducts best. That polarisation's ε₁ first rises through zero at 0.24 eV, but with an ε₂ of 106 that is too damped to count as a plasmon. The lowest zero that is sharp, or has little loss, is the plasmon at 12.51 eV.", "Up to 8 eV, the mean ε₂ of the transitions between bands has a local peak of 10 at 4.5 eV. For light polarised along c, the ε₂ of the transitions between bands is already over 1 at 0.3 eV, the lowest energy that is looked at, so no onset is given. A clear window, in which it stays under 1 just above the plasmon, is looked for only where the plasmon lies under 5 eV.", "At 633 nm, by axis, ε is 0.21 + 18i along a, −2.7 + 18i along b and −1.7 + 15i along c. Depending on the polarisation, it reflects 52% along a, 55% along b and 51% along c, a contrast of 4 points.", "The absorption of a small sphere of it in water has no strong, clear peak between 0.5 and 5 eV, but rises to 54 μm² per μm³ by 5 eV. The sphere's plasmon needs ε₁ near −3.5 and a small ε₂.", "From 4.41 eV to 5.20 eV, ε₁ is negative for one polarisation and positive for another, and that is the widest of several such stretches. But to count as hyperbolic it has to be larger in size than ε₂ in both, and no such range is 0.05 eV wide. Within that stretch it comes nearest at 4.66 eV, where ε is −1.7 + 8.6i along a, −0.93 + 9.6i along b and 2.2 + 11i along c."]}, "run_times": {"this_property": ["r²SCAN single point with independent-particle optics (16 atoms, 120 k-points, 30-point k-mesh for the optics, 360 bands, k·p interpolation between the k-points): 5.2 min on 4 vCPUs (AMD EPYC)."]}}